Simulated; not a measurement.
{"formula": "Ti6Pb2O", "space_group": "P-3m1", "property": "pair of antisites", "of": {"defect": "Pb and Ti on each other's sites", "charge": 0}, "method": {"name": "r²SCAN supercell, relaxed in a fixed cell", "program": "dft", "known_error": "It wasn't checked against measurement; in our tests larger cells changed it by up to 0.52 eV, and may change it by more where the two atoms aren't neighbours or leave their sites."}, "notes": ["The values leave out spin–orbit coupling."], "caution": "Some of these results are doubtful; see the notes after them.", "values": {"energy_to_exchange_two_nearby_atoms_eV": null}, "structure": {"cell": {"a": 5.992, "c": 4.808}, "sites": [["Ti", "6i", 0.1612, 0.8388, 0.2655], ["Pb", "2d", "1/3", "2/3", 0.7626], ["O", "1a", 0, 0, 0]], "relaxed_in": "r²SCAN", "starting_structure": "a calculated one from the Open Quantum Materials Database"}, "ground_state": {"method": "r²SCAN", "program": "dft", "energy_above_hull_meV_per_atom": 0, "magnetic_order": "antiferromagnetic", "kind_of_order_is_decided_in_this_method": false}, "notes_on_the_results": {"notes": ["Those differ slightly, which adds to the error of any difference between the runs, and can by itself fail a check.", "Its energy isn't settled. It changes the moments of atoms over 5.0 Å away by up to 0.6 μB, so the supercell has left the crystal's magnetic state. In a supercell of 54 atoms that repeats every 9.6 Å, the calculation gave 2.02 eV for the exchange of Pb–Ti (3.02 Å). The cell's net moment changed by 1.48 μB. A lone swap's energy in this crystal may be very different, so nothing here counts as a value. A learned potential (PET-OMat) gave DFT its first guess.", "The remaining notes are on the crystal's structure and ground state.", "The magnetic order is undecided, since the lowest states are too close to rank with confidence. DFT often gives a metal weak moments that the real one lacks, so this one's may not be real.", "In its magnetic order, a distortion strains the crystal by up to 0.4% and shifts atoms by up to 0.03 Å, which is averaged out in the structure that is given."]}, "run_times": {"this_property": ["The learned potential PET-OMat, relaxations of a supercell with an antisite pair (54 atoms, 5 defect positions): 29 s on 16 vCPUs (AMD EPYC).", "r²SCAN relaxation in a fixed cell (54 atoms, 16 k-points, spin-polarised, 6 steps): 21 min on 16 vCPUs (AMD EPYC).", "r²SCAN relaxation in a fixed cell (54 atoms, 16 k-points, spin-polarised, 6 steps): 37 min on 32 vCPUs (AMD EPYC).", "r²SCAN single point, 16 runs (spin-polarised): from 69 s (9 atoms, 1,080 k-points) to 85 min (54 atoms, 180 k-points) on 16 vCPUs (AMD EPYC), summing to 2.9 h.", "r²SCAN single point (9 atoms, 96 k-points, spin-polarised): 28 s on 4 vCPUs (AMD EPYC).", "r²SCAN relaxation in a fixed cell, 5 runs (54 atoms, 16 k-points, spin-polarised): from 5.0 min (7 steps) to 17 min (14 steps) on 16 vCPUs (AMD EPYC), summing to 49 min.", "r²SCAN relaxation in a fixed cell, with its SCF unconverged (54 atoms, 16 k-points, spin-polarised): 13 min on 16 vCPUs (AMD EPYC).", "Together these used 89 vCPU-hours.", "Its runs, timed or not, include those on the perfect crystal."]}}